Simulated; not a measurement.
{"formula": "La2GaP", "space_group": "Cmcm", "property": "optical response and colour of a metal", "method": {"name": "r²SCAN+rVV10", "program": "dft", "known_error": "In our tests on 21 metals, its reflectance near 633 nm missed the measured one by 4 percentage points in the median, but by 19 to 28 in copper, TiN and AuAl₂, and in an earlier test by 38 in VN."}, "notes": ["The spectrum is that of independent particles, without local fields or spin–orbit coupling. The free electrons' damping isn't calculated, but taken as 0.1 eV. The transitions between bands are smeared by 0.1 eV, and their lifetimes, which would smooth peaks and dips, are left out.", "A reflectance is a flat surface's at normal incidence, and the colour is that of its mirror reflection in daylight. They and ε are means over polarisations. The film is free-standing and has that mean ε, and the sunlight is AM1.5G. The sphere is far smaller than the wavelength, and a value for a range is a mean over photon energy.", "r²SCAN+rVV10 misplaces the f levels of La, so the transitions from or to them are unreliable.", "The lowest plasmon is taken as the first energy at which ε₁ rises through zero with an ε₂ under 2, or under 5 if that zero is sharp. The strongest peak of energy loss can lie far higher. Over 8 eV ε₁ often grazes zero, so the plasmon can be many eV wide, and another zero could have counted. Its energy hasn't been tested against measurement."], "structure": {"cell": {"a": 4.361, "b": 24.527, "c": 4.233}, "sites": [["La", "4c", 0, 0.0689, 0.25], ["La", "4c", 0, 0.3095, 0.25], ["Ga", "4c", 0, 0.4687, 0.25], ["P", "4c", 0, 0.1891, 0.25]], "relaxed_in": "r²SCAN+rVV10", "starting_structure": "a calculated one from the Alexandria database"}, "values": {"unscreened_plasma_energy_of_free_electrons_eV": 2.25, "least_unscreened_plasma_energy_over_polarisations_eV": 0.65, "polarisation_of_plasmon_and_onset": "along c", "lowest_plasmon_eV": 12.53, "interband_onset_eV": null, "reflectance_percent": {"450 nm": 38, "550 nm": 40, "633 nm": 37, "650 nm": 37}, "permittivity_at_633_nm": {"ε1": 8.4, "ε2": 10}, "interband_ε2": {"0.5 eV": 27, "0.75 eV": 11, "1 eV": 7.3, "1.25 eV": 9.8, "1.5 eV": 13, "2 eV": 11, "3 eV": 9.0, "5 eV": 8.4}, "colour_CIELAB": {"L*": 69, "a*": -4, "b*": 2, "C*": 4}, "sunlight_absorbed_by_an_opaque_piece_percent": 59, "daylight_through_a_10_nm_film_percent": 35, "width_of_hyperbolic_range_eV": 0.0, "absorption_of_a_small_sphere_in_water_um2_per_um3": {"400 to 700 nm": 15, "700 to 1350 nm": 6.6}, "mean_interband_ε2_from_800_to_2500_nm": 12}, "ground_state": {"method": "r²SCAN+rVV10", "program": "dft", "energy_above_hull_meV_per_atom": 15, "magnetic_order": "none"}, "notes_on_the_results": {"notes": ["The free electrons' plasma energy is 2.25 eV (2.6 along a, 0.7 along b and 2.8 along c). The plasmon is given for light polarised along c, where the crystal conducts best. That polarisation's ε₁ first rises through zero at 1.02 eV, but with an ε₂ of 8.0 that is too damped to count as a plasmon. The lowest zero that is sharp, or has little loss, is the plasmon at 12.53 eV.", "Up to 8 eV, the mean ε₂ of the transitions between bands has a local peak of 13 at 2.4 eV. For light polarised along c, the ε₂ of the transitions between bands is already over 1 at 0.3 eV, the lowest energy that is looked at, so no onset is given. A clear window, in which it stays under 1 just above the plasmon, is looked for only where the plasmon lies under 5 eV.", "At 633 nm, depending on the polarisation, it reflects 36% along a, 40% along b and 36% along c, a contrast of 4 points.", "Between 0.5 and 5 eV, a small sphere of it in water absorbs with its most prominent peak at 0.99 eV, where its cross-section for each volume is 8.1 μm² per μm³ and ε is −1.4 + 8.3i for the polarisation that absorbs most. By 5 eV that cross-section has risen further, to 53. The sphere's plasmon needs ε₁ near −3.5 and a small ε₂.", "From 0.3 eV, the lowest energy that is looked at, to 1.02 eV, ε₁ is negative for one polarisation and positive for another, and that is the widest of several such stretches. But to count as hyperbolic it has to be larger in size than ε₂ in both, and no such range is 0.05 eV wide. Within that stretch it comes nearest at 0.64 eV, where ε is −15 + 17i along a, 16 + 5.8i along b and −20 + 28i along c."]}, "run_times": {"this_property": ["r²SCAN+rVV10 single point with independent-particle optics (8 atoms, 288 k-points, 144-point k-mesh for the optics, 152 bands, k·p interpolation between the k-points): 2.0 min on 4 vCPUs (AMD EPYC)."]}}